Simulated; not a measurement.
{"formula": "RhPdZnSn", "space_group": "F-43m", "property": "Mössbauer parameters", "of": {"nucleus": "119Sn"}, "method": {"name": "r²SCAN", "program": "dft", "known_error": "In our tests its isomer shifts missed 27 measured ones by 0.12 mm/s on average, and its splittings were typically a quarter off, and too large for tin(II)."}, "notes": ["The parameters are for atoms at rest. Velocities are for the γ ray of 23.87 keV.", "The isomer shift is against CaSnO₃ or SnO₂, from the density at the nucleus by a straight line that is fitted to the measured shifts of 27 sites. How well it ranks similar crystals hasn't been tested.", "The values leave out spin–orbit coupling."], "values": {"sites": {"Sn": {"isomer_shift_mm_per_s": 1.28, "quadrupole_splitting_mm_per_s": 0}}}, "structure": {"cell": {"a": 6.274}, "sites": [["Rh", "4a", 0, 0, 0], ["Pd", "4b", 0.5, 0.5, 0.5], ["Zn", "4c", 0.25, 0.25, 0.25], ["Sn", "4d", 0.75, 0.75, 0.75]], "relaxed_in": "r²SCAN", "starting_structure": "a calculated one from the Alexandria database"}, "ground_state": {"method": "r²SCAN", "program": "dft", "energy_above_hull_meV_per_atom": 85, "magnetic_order": "none"}, "notes_on_the_results": {"notes": ["By Löwdin's projections, Sn's valence shell holds 1.35 s and 3.03 p electrons. These counts move charge from anions to cations, so they compare only between sites with like neighbours, and to about 0.03 electron. In a few test crystals an s electron was worth about +3.6 mm/s of shift, and a p electron −0.4."]}, "run_times": {"this_property": ["r²SCAN single point with electric field gradients, 2 runs (4 atoms): 33 s (19×19×19 k-mesh) and 61 s (25×25×25 k-mesh) on 4 vCPUs (Intel Xeon).", "r²SCAN single point (4 atoms, 15×15×15 k-mesh): 30 s on 4 vCPUs (Intel Xeon).", "Together these used 8.3 vCPU-minutes."]}}